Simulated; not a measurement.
{"step": "the O vacancy + H₂ → 2 H on its cations", "site": "a vacancy of O", "place": "0.6 Å into the amorphous SiO₂ from interface 1, monoclinic HfO₂(001) under amorphous SiO₂", "stack": "monoclinic HfO₂(001) on amorphous SiO₂", "series": ["the reactions of one O vacancy (at O266, a vacancy of O) in a stack of monoclinic HfO₂(001) on amorphous SiO₂, by the reagent", "the step the O vacancy + H₂ → 2 H on its cations, at the O vacancy of amorphous SiO₂ in a stack of monoclinic HfO₂(001) on amorphous SiO₂, by its depth at interface 1, monoclinic HfO₂(001) under amorphous SiO₂"], "model": "The clean cell has 267 atoms and is 11.5 × 11.6 Å in the plane. It repeats 13 Å of monoclinic HfO₂ and 14 Å of amorphous SiO₂, with no vacuum. The periodic stack has 13 Å of monoclinic HfO₂(001), at its own lattice, and 14 Å of amorphous SiO₂, with two abrupt interfaces and no hydrogen. The glass was melted and quenched between the crystal's faces, with springs to keep the crystal whole, on the learned potential NEP89, and then annealed on the learned potential PET-MAD, while a restraint kept the layers from polarising along the normal. This one was chosen from 8 that r²SCAN relaxed, by their energies, gaps, built-in fields and odd coordinations. r²SCAN aged it by keeping whichever of 377 local disturbances lowered it, and relaxed its atoms and its period. It is one model of many possible local structures.", "method": "Plane-wave PAW DFT in our DFT code, with waves that fade out about a cutoff of 510 eV and end at 561, the one k-point (¼, ¼, ¼) and 0.01 eV of Gaussian smearing. A model of springs sketched routes for this step, with its possible partners and the sides from which they meet. PET-MAD and another learned potential followed those, and proposed 2 routes. The meta-GGA r²SCAN took a single point at each one's top, and relaxed the ends of each, with all atoms free in a fixed lattice. It ran a climbing-image nudged elastic band of five inner images on 1 of them. The screened hybrid HSE06 then relaxed that route's ends and band again. The values in the double range-separated hybrid HISS are single points on HSE06's structures. The values in r²SCAN+rVV10 and the GGA RPBE are single points on r²SCAN's structures. The periodic images of each stage's fitted dipole are removed by this study's own model of layered dielectrics. Every functional's start, top and end were solved with a search for lower electronic states. This is one step at one site of one model, and another mechanism can be lower. The energies have no vibrations, tunnelling or temperature.", "known_errors": "Against 10 measured activation energies of H₂'s reaction with dangling bonds and of the H's loss, with zero-point terms, HSE06 was 0.35 eV off on average (16% of their size). That missed our marks, but beat predicting no change between like cases. The others' mean misses were: HISS 0.36 eV (17%), r²SCAN 0.39 eV (18%). At the Si and Ge of a channel, its barriers counted from H₂ in the gas were on average 0.33 eV too low (21%), and its energies to free an H atom 0.48 eV too high (18%). Some of the measured barriers count from H₂ dissolved in the oxide, which could move that first error by 0.1 eV (6%) either way. Those are all in Si, SiGe, SiC or SiO₂, and no other material's, passivant's or step's energy was checked. In 162 cases drawn at random, a wider search from another seed found a top over 0.1 eV lower in r²SCAN for 11, by up to 1.05 eV (65% of its barrier). In 124 cases, VASP's r²SCAN barrier on the same structures differed by 0.01 eV on average (0.9%). A site alone was relaxed once from the clean stack's structure, with no search for lower forms. ", "notes": ["In HSE06, HISS, r²SCAN and r²SCAN+rVV10 the top is lower with more unpaired spins than the path had, and has that state's energy, without a relaxation of its own."], "conventions": "The reaction energy is the end's less the start's. Each is this route's own local minimum, with the reactants or the products side by side, and their lowest form can lie well under it. Atoms keep their numbers in the clean stack, but for added ones and the site's own H, which follow those, and z runs across the layers. Each near atom is given in one periodic image, so a bond may cross the cell's edge. An IAO charge is an atom's charge in our DFT code's intrinsic atomic orbitals.", "bonds_in_HSE06": {"broken": ["H268–H269"], "formed": ["Hf50–H268", "Hf50–H269", "Si166–H268"]}, "barrier_eV": {"HSE06": 0.42, "HISS": 0.4, "r²SCAN": 0.33, "r²SCAN+rVV10": 0.33, "RPBE": 0.28}, "reverse_barrier_eV": {"HSE06": 1.94, "HISS": 2.1, "r²SCAN": 1.82, "r²SCAN+rVV10": 1.8, "RPBE": 1.76}, "reaction_energy_eV": {"HSE06": -1.52, "HISS": -1.71, "r²SCAN": -1.49, "r²SCAN+rVV10": -1.47, "RPBE": -1.48}, "eV over the neutral site alone and H₂ in the gas": {"start": {"HSE06": 1.77, "HISS": 1.88, "r²SCAN": 1.69, "r²SCAN+rVV10": 1.6, "RPBE": 2.19}, "top": {"HSE06": 2.19, "HISS": 2.28, "r²SCAN": 2.02, "r²SCAN+rVV10": 1.94, "RPBE": 2.48}, "end": {"HSE06": 0.26, "HISS": 0.18, "r²SCAN": 0.2, "r²SCAN+rVV10": 0.13, "RPBE": 0.71}}, "agreement_of_the_functionals": {"spread_of_the_barrier": "0.14 eV, or 33% of HSE06's barrier", "all_give_the_reaction_energy_one_sign": true}, "paths": {"HSE06": {"distance_along_it_angstrom": [0.0, 1.1, 2.31, 3.89, 4.91, 6.12, 7.31], "uncorrected_energy_eV": [0.0, 0.03, 0.01, 0.03, 0.06, 0.42, -1.54], "lengths_angstrom": {"Hf50–H268": [5.39, 4.88, 4.02, 2.91, 2.57, 1.99, 2.03], "Hf50–H269": [5.22, 4.48, 4.06, 3.04, 2.56, 1.99, 1.8], "Si166–H268": [4.14, 4.14, 4.21, 3.71, 3.0, 2.47, 1.55], "H268–H269": [0.74, 0.74, 0.74, 0.75, 0.75, 0.85, 1.82]}}, "r²SCAN": {"distance_along_it_angstrom": [0.0, 0.5, 1.04, 1.55, 2.07, 2.57, 3.05], "uncorrected_energy_eV": [0.0, 0.01, 0.07, 0.32, -0.65, -1.46, -1.52], "lengths_angstrom": {"Hf50–H268": [2.61, 2.41, 2.23, 2.01, 1.92, 2.04, 2.02], "Hf50–H269": [2.54, 2.41, 2.3, 2.01, 1.8, 1.79, 1.8], "Si166–H268": [2.9, 2.8, 2.68, 2.43, 1.96, 1.56, 1.55], "H268–H269": [0.75, 0.75, 0.75, 0.85, 1.28, 1.78, 1.82]}}}, "hydrogen's_vibrations_in_r²SCAN": {"moving_atoms_with_all_others_held": ["H268", "H269"], "harmonic_modes_per_cm": {"start": [161, 219, 275, 514, 644, 4317], "top": [394, 469, 838, 936, 1357, 2669], "end": [656, 915, 945, 1092, 1712, 1985], "H₂ in the gas": [4437]}, "note": "The top's unstable mode needs atoms that are held here, so it isn't among these, and the top's zero-point term keeps a mode too many.", "zero_point_energy_to_add_eV": {"barrier": {"H": 0.033, "D": 0.023}, "top_over_H₂_in_the_gas": {"H": 0.14, "D": 0.1}, "reverse_barrier": {"H": -0.04, "D": -0.028}, "reaction_energy": {"H": 0.073, "D": 0.052}}}, "rates": {"about": "Estimates as (kT/h) exp(−barrier/kT), with any zero-point term above, and with no entropy or tunnelling. They are for atoms that already lie as at that end, so the supply of a reactant isn't in them. A barrier under 0.15 eV has none, nor has a path with no top between its ends, or an end that is held or that lies over a dip. The isotope ratio is from the harmonic partition functions of the modes above. An error of 0.1 eV is a factor of 18 at 125 °C, and of 6 at 400 °C.", "forward at 125 °C": {"log10_per_second": {"HSE06": 7.2, "HISS": 7.4, "r²SCAN": 8.3, "r²SCAN+rVV10": 8.3, "RPBE": 9.0}, "spread_in_decades": 1.8, "rate_over_that_with_D_for_every_moving_H": 1.2}, "forward at 400 °C": {"log10_per_second": {"HSE06": 9.8, "HISS": 9.9, "r²SCAN": 10.4, "r²SCAN+rVV10": 10.4, "RPBE": 10.8}, "spread_in_decades": 1.0, "rate_over_that_with_D_for_every_moving_H": 1.3}, "reverse at 125 °C": {"log10_per_second": {"HSE06": -11.1, "HISS": -13.2, "r²SCAN": -9.6, "r²SCAN+rVV10": -9.4, "RPBE": -8.9}, "spread_in_decades": 4.3, "rate_over_that_with_D_for_every_moving_H": 1.1}, "reverse at 400 °C": {"log10_per_second": {"HSE06": -1.1, "HISS": -2.3, "r²SCAN": -0.2, "r²SCAN+rVV10": 0.0, "RPBE": 0.3}, "spread_in_decades": 2.6, "rate_over_that_with_D_for_every_moving_H": 1.0}}, "electrons_in_HSE06": {"gap of monoclinic HfO₂, eV": 5.68, "start": {"iao_charges": {"H268": -0.01, "H269": 0.01, "Si166": 1.75, "Hf50": 1.31}, "localised orbitals over the valence edge of monoclinic HfO₂": [{"eV": 4.48, "spin": "both", "filling": 1.0, "largest_shares": {"Hf43": 0.25, "Hf50": 0.22, "Hf34": 0.1, "O111": 0.08}}]}, "top": {"iao_charges": {"H268": -0.02, "H269": 0.03, "Si166": 1.71, "Hf50": 1.06}, "hirshfeld_spins": {"Hf43": 0.21, "Hf50": -0.13, "H269": -0.05, "H268": -0.05}, "localised orbitals over the valence edge of monoclinic HfO₂": [{"eV": 4.71, "spin": "down", "filling": 1.0, "largest_shares": {"Hf50": 0.32, "H268": 0.15, "H269": 0.12, "Hf43": 0.06}}, {"eV": 4.87, "spin": "up", "filling": 1.0, "largest_shares": {"Hf50": 0.23, "Hf43": 0.23, "O111": 0.08, "H268": 0.06}}]}, "end": {"iao_charges": {"H268": -0.24, "H269": -0.22, "Si166": 1.6, "Hf50": 1.38}, "localised orbitals over the valence edge of monoclinic HfO₂": [{"eV": 1.82, "spin": "both", "filling": 1.0, "largest_shares": {"H269": 0.5, "Hf50": 0.13, "H268": 0.12}}]}}, "ends_in_HSE06": {"start": [{"atom": "H268", "bonds_angstrom": {"H269": 0.744}}, {"atom": "H269", "bonds_angstrom": {"H268": 0.744}}, {"atom": "Si166", "bonds_angstrom": {"O265": 1.603, "O260": 1.633, "O138": 1.639, "O245": 1.643}, "bond_angles_degrees": [96.1, 98.9, 102.7, 106.5, 118.3, 130.2]}, {"atom": "Hf50", "bonds_angstrom": {"O111": 2.036, "O133": 2.123, "O104": 2.135, "O130": 2.158, "O135": 2.168, "O255": 2.38}}], "end": [{"atom": "H268", "bonds_angstrom": {"Si166": 1.548, "Hf50": 2.029}, "bond_angles_degrees": [159.9]}, {"atom": "H269", "bonds_angstrom": {"Hf50": 1.805}}, {"atom": "Si166", "bonds_angstrom": {"H268": 1.548, "O265": 1.668, "O260": 1.68, "O138": 1.724, "O245": 1.749}}, {"atom": "Hf50", "bonds_angstrom": {"H269": 1.805, "H268": 2.029, "O130": 2.063, "O255": 2.168, "O135": 2.194, "O111": 2.313, "O133": 2.372, "O104": 2.657}}]}, "near_atoms_in_HSE06_angstrom": {"start": {"H269": [-1.11, -2.01, 2.28], "H268": [-1.82, -1.79, 2.24], "Hf50": [0.7, 0.18, -2.1], "O135": [1.45, -1.58, -1.08], "O133": [2.04, 0.92, -0.62], "O260": [-1.96, 1.12, 1.54], "O255": [0.14, 2.33, -1.24], "O130": [-1.28, -0.53, -2.57], "Si157": [1.5, 2.44, -0.35], "O142": [2.72, -0.99, 1.14], "Si166": [-2.75, 1.72, 0.25], "Si171": [2.91, -1.38, -0.38], "O194": [1.17, 2.97, 1.16], "O265": [-3.29, 0.7, -0.86], "O138": [-2.31, 2.9, -0.81], "O104": [0.87, -1.23, -3.69], "O111": [1.55, 1.5, -3.4], "Si160": [-2.03, 1.46, 3.17], "Hf41": [-3.29, -0.71, -2.35], "O267": [0.46, -4.03, 1.73], "Hf43": [3.47, 1.35, -2.36], "O245": [-4.13, 2.4, 0.82], "O140": [-2.31, 0.28, 4.29], "O98": [-0.63, 2.87, -4.13], "O256": [-3.22, 2.55, 3.28], "O237": [-4.35, -2.73, 1.31], "Hf47": [-4.16, 2.66, -2.0], "O235": [0.47, -2.76, 4.79], "Si155": [-4.14, 3.3, 2.17]}, "top, those over 0.1 Å from the start": {"H269": [0.0, 0.0, 0.0], "H268": [-0.7, 0.34, -0.34], "Hf50": [0.54, 0.28, -1.9], "O133": [2.2, 1.06, -0.59], "O255": [0.26, 2.48, -1.18], "Si157": [1.62, 2.55, -0.29], "O194": [1.26, 3.05, 1.22], "O111": [1.64, 1.42, -3.35], "Hf43": [3.47, 1.43, -2.31], "O98": [-0.61, 2.78, -4.06]}, "end, those over 0.1 Å from the start": {"H269": [0.29, 0.12, 0.16], "H268": [-1.3, 0.76, -0.46], "Hf50": [0.29, 0.33, -1.64], "O135": [1.46, -1.47, -1.15], "O133": [2.31, 1.07, -0.64], "O260": [-2.11, 0.92, 1.62], "O255": [0.3, 2.45, -1.18], "Si157": [1.66, 2.52, -0.28], "Si166": [-2.53, 1.52, 0.11], "Si171": [2.9, -1.25, -0.43], "O194": [1.3, 3.07, 1.2], "O265": [-3.55, 0.77, -0.97], "O138": [-2.22, 2.83, -0.97], "O111": [1.69, 1.23, -3.25], "Hf43": [3.55, 1.55, -2.34], "O245": [-3.89, 2.45, 0.69], "O98": [-0.6, 2.73, -4.02], "Si155": [-4.04, 3.27, 2.07]}}, "run_times": ["r²SCAN relaxation in our DFT code (267 atoms): 128 s on 16 vCPUs (AMD EPYC).", "r²SCAN single point with a search for lower states in our DFT code, 5 runs (266 to 268 atoms): 174 to 2,272 s each on 32 vCPUs (AMD EPYC, AMD EPYC 9755, Intel Xeon).", "sketches of the reaction's routes from a model of springs: 4 s on 2 vCPUs (AMD EPYC).", "searches for saddles and their ends with a learned potential, and not DFT (268 atoms): 12 s on one shared H100.", "r²SCAN single point in our DFT code, 2 runs (268 atoms): 81 to 200 s each on 16 vCPUs (AMD EPYC, Intel Xeon).", "r²SCAN relaxation of a reaction's end in our DFT code, 5 runs (266 to 268 atoms): 230 to 830 s each on 16 vCPUs (Intel Xeon, Intel Xeon 6975P-C, Intel Xeon Platinum 8375C).", "search of the reaction's routes with the learned potential PET-MAD (268 atoms): 916 s on 16 vCPUs (Intel Xeon).", "r²SCAN elastic band in our DFT code (268 atoms): 3,538 s on 32 vCPUs (Intel Xeon).", "HSE06 relaxation in our DFT code (267 atoms): 445 s on 32 vCPUs (AMD EPYC).", "HSE06 single point with a search for lower states in our DFT code (267 atoms): 61 s on one H200.", "HSE06 relaxation of a reaction's end in our DFT code (268 atoms): 2,183 s on 32 vCPUs (Intel Xeon).", "HSE06 relaxation of a reaction's end in our DFT code, 2 runs (266 to 268 atoms): 23 s each on one H100.", "HSE06 elastic band in our DFT code (268 atoms): 261 s on one H100.", "HSE06 single point with a search for lower states in our DFT code, 4 runs (266 to 268 atoms): 63 to 257 s each on one H100.", "HISS single point with a search for lower states in our DFT code, 4 runs (266 to 268 atoms): 81 to 156 s each on one H100.", "HISS single point with a search for lower states in our DFT code (267 atoms): 89 s on one H200.", "RPBE single point with a search for lower states in our DFT code, 5 runs (266 to 268 atoms): 93 to 1,154 s each on 32 vCPUs (AMD EPYC, Intel Xeon).", "r²SCAN+rVV10 single point with a search for lower states in our DFT code, 5 runs (266 to 268 atoms): 155 to 2,026 s each on 32 vCPUs (AMD EPYC, Intel Xeon).", "r²SCAN displacements of hydrogen in our DFT code, 3 runs (268 atoms): 895 to 1,250 s each on 16 vCPUs (Intel Xeon, Intel Xeon 6975P-C, Intel Xeon Platinum 8488C)."]}